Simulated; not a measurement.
{"formula": "Bi25TiO39", "space_group": "P1", "property": "band gap", "method": {"name": "HSE06, without phonons or spin–orbit coupling", "program": "dft", "known_error": "In our tests HSE06 closed several narrow gaps, of up to 0.3 eV, and an optical one of 0.75 eV. A zero can also be false where the real crystal has a lower symmetry."}, "notes": ["No moments were allowed, so a gap that needs them would be missed.", "The calculation keeps the crystal's symmetry, so it could miss a gap that needs orbitals or charges to order, or atoms to pair."], "caution": "The crystal's structure or ground state is in some doubt; see the notes after the results.", "structure": {"cell": {"a": 8.909, "b": 8.923, "c": 14.449, "alpha": 90.44, "beta": 90.34, "gamma": 109.71}, "sites": [["Bi", "1a", 0, 0, 0], ["Bi", "1a", -0.0019, 0.3501, 0.5143], ["Bi", "1a", 0.0425, 0.6961, 0.6658], ["Bi", "1a", 0.0959, 0.6374, 0.9165], ["Bi", "1a", 0.1574, 0.8446, 0.1875], ["Bi", "1a", 0.2143, 0.2024, 0.3424], ["Bi", "1a", 0.2558, 0.7659, 0.4358], ["Bi", "1a", 0.2984, 0.4466, 0.7537], ["Bi", "1a", 0.3246, 0.3794, 0.0095], ["Bi", "1a", 0.3521, 0.0641, 0.8396], ["Bi", "1a", 0.4224, 0.6042, 0.2429], ["Bi", "1a", 0.4951, 0.8429, 0.0167], ["Bi", "1a", 0.4964, 0.8645, 0.6579], ["Bi", "1a", 0.506, 0.5159, 0.4958], ["Bi", "1a", 0.5328, 0.1885, 0.1709], ["Bi", "1a", 0.5946, 0.1382, 0.4192], ["Bi", "1a", 0.6678, 0.3504, 0.6885], ["Bi", "1a", 0.7087, 0.7121, 0.8291], ["Bi", "1a", 0.7485, 0.5932, 0.0746], ["Bi", "1a", 0.7642, 0.2524, 0.9343], ["Bi", "1a", 0.7907, 0.9398, 0.2563], ["Bi", "1a", 0.8476, 0.562, 0.3361], ["Bi", "1a", 0.848, 0.8944, 0.5082], ["Bi", "1a", 0.9375, 0.1122, 0.737], ["Bi", "1a", 0.9918, 0.3487, 0.1675], ["Ti", "1a", 0.267, 0.1175, 0.5892], ["O", "1a", 0.0208, 0.6237, 0.4605], ["O", "1a", 0.0792, 0.3201, 0.0349], ["O", "1a", 0.1558, 0.0221, 0.692], ["O", "1a", 0.1647, 0.0185, 0.4849], ["O", "1a", 0.1898, 0.6908, 0.7786], ["O", "1a", 0.1964, 0.1618, 0.9036], ["O", "1a", 0.2063, 0.6772, 0.2707], ["O", "1a", 0.2634, 0.847, 0.9697], ["O", "1a", 0.2694, 0.7342, 0.5912], ["O", "1a", 0.2791, 0.368, 0.2215], ["O", "1a", 0.2809, 0.3268, 0.5914], ["O", "1a", 0.3163, 0.0491, 0.2799], ["O", "1a", 0.3296, 0.5366, 0.9018], ["O", "1a", 0.328, 0.5555, 0.4155], ["O", "1a", 0.3888, 0.6147, 0.0907], ["O", "1a", 0.4602, 0.31, 0.4001], ["O", "1a", 0.4619, 0.3114, 0.785], ["O", "1a", 0.4688, 0.1043, 0.5958], ["O", "1a", 0.471, 0.9353, 0.1467], ["O", "1a", 0.5088, 0.6217, 0.7121], ["O", "1a", 0.5219, 0.127, 0.9569], ["O", "1a", 0.589, 0.8267, 0.5317], ["O", "1a", 0.6606, 0.5223, 0.2057], ["O", "1a", 0.688, 0.1849, 0.279], ["O", "1a", 0.6977, 0.6631, 0.4021], ["O", "1a", 0.7146, 0.1798, 0.7709], ["O", "1a", 0.7639, 0.2405, 0.0914], ["O", "1a", 0.7633, 0.3468, 0.4714], ["O", "1a", 0.7808, 0.8345, 0.0921], ["O", "1a", 0.7931, 0.8719, 0.72], ["O", "1a", 0.812, 0.5491, 0.7793], ["O", "1a", 0.8244, 0.0454, 0.9175], ["O", "1a", 0.8324, 0.0431, 0.4009], ["O", "1a", 0.884, 0.1191, 0.591], ["O", "1a", 0.9526, 0.8003, 0.9041], ["O", "1a", 0.9601, 0.8102, 0.2868], ["O", "1a", 0.9727, 0.4384, 0.646], ["O", "1a", 0.9832, 0.6141, 0.1026], ["O", "1a", 0.997, 0.1116, 0.2093]], "relaxed_in": "r²SCAN+U (U = 1.4 eV on Ti)", "starting_structure": "a guess, made by putting other elements into another crystal's structure, and relaxing or resizing it with learned potentials"}, "values": {"band_gap_eV": 0.0, "band_gap_with_spin_orbit_eV": null}, "ground_state": {"method": "r²SCAN+U", "program": "dft", "energy_above_hull_meV_per_atom": 23, "band_gap_eV": 0.0, "band_gap_with_spin_orbit_eV": 0.0, "magnetic_order": "none"}, "notes_on_the_results": {"notes": ["HSE06 with spin–orbit coupling wasn't run.", "The remaining notes are on the crystal's structure and ground state.", "The ground state's Fermi level lies about 0.2 eV above a gap of about 2.8 eV, with 1 electron between them for every 65 atoms. A functional without exact exchange, or a high symmetry, can spread out a carrier that the real crystal traps.", "The crystal comes out as a metal with its U, which suits insulators: a U favours moments, and an order of charges or orbitals that would open a gap can be missed."]}, "run_times": {"this_property": ["HSE06 single point, 2 runs (65 atoms, 4 k-points): 53 to 74 s each on 32 vCPUs (Intel Xeon)."]}}